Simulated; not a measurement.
{"formula": "WSeS", "space_group": "P-6m2", "property": "point defect", "of": {"defect": "S on Se's site"}, "method": {"name": "r²SCAN+rVV10 supercell at one k-point, searched from several starting structures in PBEsol, corrected for its size, and set against HSE06's band edges", "program": "VASP 6.6.1, with our DFT code for the band edges and the permittivity, and pydefect 0.10.1 for the correction", "known_error": "This sort of defect wasn't checked systematically, but donors' levels deeper than 0.1 eV were 0.4 eV from measured ones on average, and anion vacancies' 0.6 eV; formation energies were 0.5 eV off for Schottky and Frenkel pairs, nearly all in halides, and a like calculation of neutral oxygen vacancies was 0.8 eV off."}, "notes": ["Charges from +2 to −2 were calculated, in a supercell of 54 atoms whose images lie 9.7 Å apart. There, at one mean-value k-point, away from Γ, VASP relaxed 15 defect structures with PBEsol, and then, with r²SCAN+rVV10, the best at each charge that the defect held. A relaxation stops, often at its first step in the second functional, once it is predicted to gain under 4 meV more in the first or 8 meV in the second, and that gain is counted. One that runs out of steps may have up to 50 meV left. The size correction (after Kumagai and Oba) uses a static permittivity of 6.0 to 14.1 by axis.", "An electron that might trap itself beside it wasn't sought. Only the nearest neighbours are listed, so longer bonds may be left out.", "The remaining notes are on the crystal's structure and ground state.", "With spin–orbit coupling a gap in r²SCAN+rVV10 is usually too narrow, so it needn't be nearer the real one than the gap without."], "caution": "The crystal's structure or ground state is in some doubt; see the notes after the results.", "structure": {"cell": {"a": 3.232, "c": 12.826}, "sites": [["W", "1a", 0, 0, 0], ["W", "1d", "1/3", "2/3", 0.5], ["Se", "2g", 0, 0, 0.3682], ["S", "2h", "1/3", "2/3", 0.1203]], "relaxed_in": "r²SCAN+rVV10", "starting_structure": "a calculated one from the Alexandria database"}, "values": {"host_band_gap_eV": 1.18, "stable_charges": [0], "transition_levels": [], "formation_energy_with_fermi_level_at_valence_band_top_eV": {"0": -0.08}, "formation_energy_with_fermi_level_in_mid_gap_eV": -0.08, "growth_for_these_energies": {"favours_the_defect": "most", "chemical_potentials_from_elements_at_0_K_eV": {"S": -0.45, "Se": 0.0}, "in_equilibrium_with": ["the phases into which the crystal would decompose, in its place", "solid WS₂ from the Materials Project", "solid WSe₂ from the Materials Project"]}}, "ground_state": {"method": "r²SCAN+rVV10", "program": "our DFT code", "energy_above_hull_meV_per_atom": 13, "magnetic_order": "none"}, "notes_on_the_results": {"notes": ["Aligned by the mean electrostatic potential, HSE06's valence-band top lies 0.21 eV below r²SCAN+rVV10's, and its conduction-band bottom 0.10 eV above r²SCAN+rVV10's, whose gap is 0.87 eV with the supercell's settings. These values leave out spin–orbit coupling, which narrows the ground state's gap by 0.11 eV. Unless it is said below, a deep level stays put while those edges move, so its depth changes by that edge's shift.", "The defect is neutral at every Fermi level, with no level in the gap.", "At a charge of 0, it has 3 W at 2.39 Å, where Se had 3 W at 2.52 Å.", "These energies put the crystal 13 meV per atom above its competing phases of other formulas, which is within the functional's error, so it is taken as level with them, which narrows the chemical potentials' range or fixes them.", "When neutral it costs about nothing, so it mixes freely with the host.", "The remaining notes are on the crystal's structure and ground state.", "The crystal's relaxation began in space group P3m1 with 6 atoms in the primitive cell, and ended within 0.03 Å of the higher symmetry of space group P-6m2.", "At its size, the gap in r²SCAN+rVV10 is typically 20 to 40% too narrow, by our tests, and can be under half the real one."]}, "run_times": {"this_property": ["Our DFT code, r²SCAN single point, 2 runs (6 atoms): 5 s (98 k-points) and 6 s (432 k-points) on 4 vCPUs (AMD EPYC).", "Our DFT code, r²SCAN single point with band energies, 3 runs (6 atoms): from 6 s (243 k-points, bands at 4 k-points) to 14 s (300 k-points, bands at 124 k-points) on 4 vCPUs (AMD EPYC), summing to 28 s.", "Our DFT code, HSE06 single point with band energies (6 atoms, 243 k-points, bands at 1 k-point): 45 s on 16 vCPUs (AMD EPYC).", "Our DFT code, HSE06 single point (6 atoms, 243 k-points): 25 s on 16 vCPUs (AMD EPYC).", "Our DFT code, r²SCAN DFPT Γ-point phonons, permittivity and Born charges with their ground state (6 atoms, 300 k-points, further k-points of its own for the field's response): 20 s on 16 vCPUs (AMD EPYC).", "pydefect, finite-size charge corrections, 12 runs: 2 to 3 s each on 4 vCPUs (Intel Xeon), summing to 27 s.", "Its runs, timed or not, include those on the perfect crystal, and any on an element, but not those behind its hull of competing phases."]}}